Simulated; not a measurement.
{"formula": "Co10Ge3O16", "space_group": "R-3m", "property": "surface energy and band edges", "of": {"face": "(1 0 -1 1)", "terminations": ["Co (out of 3 Co), with 2 O (out of 3 O) at 0.64 Å and O at 0.83 Å beneath it as cut", "O (out of 3 O), with 2 Co (out of 3 Co) at 0.62 Å and 3 O at 1.26 Å beneath it as cut"]}, "method": {"name": "r²SCAN+U (U = 2.3 eV on Co) on a slab", "program": "dft"}, "notes": ["The cut isn't flat, but goes round some atoms.", "The cut breaks 25.6 Co–O (2.09 to 2.14 Å) bonds per nm², for the two new faces together.", "The slab's two sides differ, so its energy and stress are their means, and any pair of numbers is in the order of the terminations.", "In the slab, the orbitals that have a U started from the crystal's own filling. The free atoms were slightly shaken. The outer ions' other fillings weren't searched, and one may lie lower.", "The slab is bare and stoichiometric. A learned potential (PET-OMat) chose its cut and starting positions, from which r²SCAN+U relaxed it, with its middle held.", "The remaining notes are on the crystal's structure and ground state.", "In our tests on oxides, the gap in r²SCAN with a U missed measured ones by 0.5 eV on average, and was about as often too wide as too narrow.", "r²SCAN+U can choose the wrong magnetic order, or give one to a crystal that really has none."], "caution": "Some of these results are doubtful; see the notes after them.", "values": {"mean_surface_energy_J_per_m2": null, "ionisation_energy_eV": null, "electron_affinity_eV": null}, "structure": {"cell": {"a": 5.961, "c": 28.994}, "sites": [["Co", "3a", 0, 0, 0], ["Co", "9d", 0.5, 0, 0.5], ["Co", "18h", 0.1633, 0.8367, 0.5853], ["Ge", "3b", 0, 0, 0.5], ["Ge", "6c", 0, 0, 0.311], ["O", "6c", 0, 0, 0.1236], ["O", "6c", 0, 0, 0.3727], ["O", "18h", 0.1496, 0.8504, 0.4622], ["O", "18h", 0.1639, 0.8361, 0.7079]], "relaxed_in": "r²SCAN+U (U = 2.3 eV on Co)", "starting_structure": "a measured one from the Crystallography Open Database", "slab": {"atoms": 87, "thickness_A": 15.2, "surface_cell": {"a": 5.96, "b": 10.26, "gamma": 106.9}}}, "ground_state": {"method": "r²SCAN+U", "program": "dft", "energy_above_hull_meV_per_atom": 0, "magnetic_order": "ferrimagnetic"}, "notes_on_the_results": {"notes": ["The slab, or the cell that it's set against, may not have kept the crystal's state of spins and orbitals, since the slab has under a quarter of that cell's gap. So its figures are unreliable, and none is given as a value."], "on_the_method": {"known_error": "None applies, since it gives no value."}}, "run_times": {"this_property": ["The learned potential PET-OMat, first guess at the structure, which DFT may not use (29 atoms): 16 s on 4 vCPUs (AMD EPYC).", "The learned potential PET-OMat, screening and relaxations of candidate slabs, 6 runs: from 9 s (at most 96 atoms) to 5.8 min (at most 188 atoms, 7 faces) on 16 vCPUs (AMD EPYC), summing to 13 min.", "r²SCAN+U single point, 16 runs (spin-polarised): from 13 s (29 atoms, 48 k-points) to 17 min (116 atoms, 8 k-points, cell with vacuum) on 16 vCPUs, summing to 1.9 h.", "r²SCAN+U single point, 4 runs (spin-polarised, cell with vacuum): from 37 min (87 atoms, 100 k-points) to 82 min (116 atoms, 60 k-points) on 32 vCPUs, summing to 3.6 h.", "r²SCAN+U relaxation in a fixed cell, 5 runs (spin-polarised): from 3.4 min (29 atoms, 48 k-points, 5 steps) to 21 min (87 atoms, 6 k-points, cell with vacuum, 16 steps) on 16 vCPUs, summing to 49 min.", "r²SCAN+U single point, with its SCF unconverged, 4 runs (174 atoms, 8 k-points, spin-polarised, cell with vacuum): 2.2 to 4.3 h each on 32 vCPUs (Intel Xeon), summing to 13 h.", "r²SCAN+U single point, out of memory, 2 runs (174 atoms, 8 k-points, spin-polarised, cell with vacuum): 16 to 38 s each on 32 vCPUs.", "r²SCAN+U single point with band energies (29 atoms, 24 k-points, bands at 1 k-point, spin-polarised): 19 s on 4 vCPUs (AMD EPYC).", "HSE06 single point with band energies (29 atoms, 24 k-points, bands at 1 k-point, spin-polarised): 4.2 min on 16 vCPUs (Intel Xeon).", "Together these used 571 vCPU-hours.", "These runs were for 7 cuts of its faces together."]}}